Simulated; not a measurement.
{"formula": "FeGa", "space_group": "R-3m", "property": "lattice thermal conductivity", "of": {"temperature_K": 300}, "method": {"name": "the phonons' Boltzmann equation with three-phonon, four-phonon and isotope scattering but none by electrons or spins, and wave-like tunnelling between branches, on forces from r²SCAN", "program": "The DFT code, phono3py 4.13 and FourPhonon 1.3, with our own scripts for the force constants", "known_error": "In our test on six metals, against the lattice's part in published calculations that have the electrons' scattering, three came within 15% and three were about 2 to 4 times too high, and four carbides and nitrides that we checked for their high values were 4 to 9 times too high."}, "notes": ["The conductivity is a mean over directions, for the perfect lattice as it is at 0 K, whether or not that survives to this temperature.", "The force constants were fitted to the forces in 54 randomly displaced supercells, without the long-range forces of Born charges, which need a gap.", "The forces are those of the ferromagnetic state that was calculated, at 0 K. Heat that the spins carry is left out, and so is their scattering of phonons. That scattering would lower the lattice's part, above all where the spins are disordered.", "In r²SCAN the crystal has no gap, or one of under 0.1 eV. Heat that electrons carry, which is most of a good metal's, is left out, and so is their scattering of phonons. In our test, InAs, InSb and black phosphorus, whose calculated gaps are under 0.1 eV, came within 13% of their measured conductivities. Cu, TiC and θ-TaN came within 15% of the lattice's part in published calculations that have that scattering, but W was 4 times as high. Al was about 2 to 3.5 times as high as published even without it. TiN, HfN, TaC and NbC, which were checked for their high values, were 4 to 9 times as high as published lattice parts.", "The strongest bonds set the cubic forces' share, which says little of a loosely held atom.", "The carriers' medians are weighted by the heat that each mode carries, and that of the free path needn't be the product of the other two. These medians follow whichever modes still carry the heat, so more scattering can raise them.", "Branches are counted from the lowest at each wavevector.", "The phonons' mesh has 189 wavevectors, and a listed mode's share of the heat is that of all its equivalent wavevectors together. The modes nearest Γ also stand for the longer waves that the mesh misses, so their shares, and those of the lowest frequencies, depend on the mesh.", "Tunnelling between branches is in the conductivity, and is left out of the shares of the heat and of the medians.", "The grains' walls are taken to scatter every phonon. The values by axis within one grain have the bulk crystal's tunnelling.", "An element's sites are numbered in the order in which the structure lists them.", "The heat capacity and the diffusivity too are the vibrations' alone.", "The supercells' electrons are smeared by 0.2 eV, which weakens any anomaly that comes from the Fermi surface.", "Wavevectors q are in the reciprocal axes of the conventional cell.", "The remaining notes are on the crystal's structure and ground state.", "r²SCAN puts the magnetic metals Cr, Fe and Co too low in energy beside many of their compounds, so one that has been made can seem unstable, most of all where that element is among its competing phases.", "r²SCAN can give a metal moments that are too large, or that the real one lacks, and can choose the wrong order."], "structure": {"cell": {"a": 12.464, "c": 7.7}, "sites": [["Fe", "3a", 0, 0, 0], ["Fe", "18h", 0.0731, 0.9269, 0.251], ["Fe", "18h", 0.1153, 0.8847, 0.5819], ["Ga", "3b", 0, 0, 0.5], ["Ga", "18f", 0.3873, 0, 0], ["Ga", "18h", 0.1163, 0.8837, 0.9256]], "relaxed_in": "r²SCAN", "starting_structure": "a measured one from the Crystallography Open Database"}, "values": {"conductivity_W_per_m_K": 2.5, "conductivity_by_axis_W_per_m_K": {"a": 2.3, "b": 2.3, "c": 3.0}, "isotopically_pure_conductivity_W_per_m_K": 2.5, "conductivity_in_100_nm_grains_W_per_m_K": 2.0, "conductivity_by_axis_within_one_100_nm_grain_W_per_m_K": {"a": 1.8, "b": 1.8, "c": 2.3}, "frequency_below_which_heat_is_carried_in_100_nm_grains_cm-1": {"50%": 56, "90%": 163}, "percent_of_heat_by_the_lowest_three_branches_in_100_nm_grains": 47, "lattice_thermal_diffusivity_mm2_per_s": 0.86, "isochoric_heat_capacity_MJ_per_m3_K": 2.92, "heat_carriers": {"median_free_path_nm": 30, "median_speed_km_per_s": 2.6, "median_lifetime_ps": 7.6, "percent_of_heat_capacity_that_carries_half_the_heat": 0.45}, "frequency_below_which_heat_is_carried_cm-1": {"50%": 51, "90%": 146}, "percent_of_heat_by_frequency_cm-1": {"0 to 40": 34, "40 to 60": 31, "60 to 80": 12, "80 to 100": 5, "100 to 120": 4, "120 to 140": 3, "140 to 160": 3, "160 to 180": 2, "180 to 200": 2, "over 200": 4}, "percent_of_heat_by_branch": {"1": 21, "2": 21, "3": 10, "4": 25, "5": 2, "6": 1, "7 to 78": 20}, "modes_that_carry_the_most_heat": [{"branch": 4, "at": "q = (1/3, 0, 0)", "equivalent_wavevectors": 6, "frequency_cm-1": 51, "speed_km_per_s": 4.7, "lifetime_ps": 12, "percent_of_heat": 9.7}, {"branch": 3, "at": "q = (0, 0, 1/7)", "equivalent_wavevectors": 2, "frequency_cm-1": 30, "speed_km_per_s": 4.8, "lifetime_ps": 34, "percent_of_heat": 5.5}, {"branch": 1, "at": "q = (1/3, 0, 0)", "equivalent_wavevectors": 6, "frequency_cm-1": 27, "speed_km_per_s": 2.6, "lifetime_ps": 19, "percent_of_heat": 4.9}, {"branch": 2, "at": "q = (1/3, 0, 0)", "equivalent_wavevectors": 6, "frequency_cm-1": 28, "speed_km_per_s": 2.7, "lifetime_ps": 16, "percent_of_heat": 4.6}, {"branch": 4, "at": "q = (1/3, 0, 1/7)", "equivalent_wavevectors": 6, "frequency_cm-1": 56, "speed_km_per_s": 4.4, "lifetime_ps": 7.6, "percent_of_heat": 4.5}, {"branch": 4, "at": "q = (0, 1/3, 1/7)", "equivalent_wavevectors": 6, "frequency_cm-1": 61, "speed_km_per_s": 4.5, "lifetime_ps": 7.2, "percent_of_heat": 4.5}, {"branch": 1, "at": "q = (1/3, 0, 1/7)", "equivalent_wavevectors": 6, "frequency_cm-1": 33, "speed_km_per_s": 2.7, "lifetime_ps": 14, "percent_of_heat": 3.2}, {"branch": 2, "at": "q = (0, 1/3, 1/7)", "equivalent_wavevectors": 6, "frequency_cm-1": 29, "speed_km_per_s": 2.3, "lifetime_ps": 17, "percent_of_heat": 2.9}], "heat_capacity_weighted_anharmonic_linewidth_percent_of_frequency": 2.0, "cubic_forces_at_classical_thermal_displacements_percent_of_harmonic": 18, "four_phonon_percent_of_heat_carrying_phonons_scattering": 7, "tunnelling_percent_of_conductivity": 18}, "ground_state": {"method": "r²SCAN", "program": "dft", "energy_above_hull_meV_per_atom": 12, "magnetic_order": "ferromagnetic"}, "notes_on_the_results": {"notes": ["The conductivity would be 6% higher without four-phonon scattering, and unchanged in the relaxation-time approximation.", "Our own correction for the longest sound waves, which phono3py's mesh samples poorly, gives 15% of the conductivity.", "Tunnelling isn't calculated again for the mean values without four-phonon scattering, with one isotope of each element and in grains, but is held at 0.45 W/(m K).", "By the fitted force constants, the lowest optical mode at Γ is 41 cm⁻¹, moving the atoms mostly perpendicular to c, with 96% of its kinetic energy on Ga (93% on Ga3); and the lowest mode of the waves that double the cell, at q = (1/2, 0, 1/2), is 52 cm⁻¹, moving the atoms mostly perpendicular to c, with 92% of its kinetic energy on Ga (88% on Ga3).", "A separate calculation of its harmonic spectrum, by frozen waves, found no imaginary mode at its own wavevectors."]}, "run_times": {"this_property": ["Drawing of randomly displaced supercells: 2 s on 4 vCPUs (AMD EPYC).", "r²SCAN single point, 57 runs (spin-polarised): from 92 s (104 atoms, 2×2×2 k-mesh) to 12 min (130 atoms, 36 k-points) on 16 vCPUs, summing to 4.2 h.", "r²SCAN single point (130 atoms, 36 k-points, spin-polarised): 6.2 min on 32 vCPUs (AMD EPYC).", "phono3py and FourPhonon, phonon Boltzmann transport with three-phonon scattering and randomly sampled four-phonon processes, after a fit of force constants to given forces (26 atoms, 189 three-phonon q-points): 5.7 min on 16 vCPUs (AMD EPYC).", "Together these used 73 vCPU-hours."]}}